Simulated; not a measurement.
{"formula": "CsMgMnCl6", "space_group": "C2", "property": "refractive index and optical absorption", "method": {"name": "r²SCAN+U+rVV10 by independent particles, moved to HSE06's gap, without excitons, local fields, phonons or spin–orbit coupling", "program": "dft", "known_error": "We have no test on magnets, and in our tests on 54 other crystals with direct gaps over 1.2 eV, it missed the refractive index measured below the gap by 3% on average."}, "notes": ["The onsets share the error of HSE06's gap. In our tests on 44 magnetic insulators of 3d metals, HSE06 missed the measured gap, mostly an edge of absorption, by 0.7 eV on average, and was usually too wide.", "Coordinates of k are in the reciprocal axes of the conventional cell.", "The remaining notes are on the crystal's structure and ground state.", "In our tests on five chlorides and bromides, the gap in r²SCAN with a U was up to 1.5 eV too narrow.", "r²SCAN+U+rVV10 can choose the wrong magnetic order, or give one to a crystal that really has none."], "caution": "Some of these results are doubtful; see the notes after them.", "values": {"refractive_index_at_long_wavelengths": 1.75, "electronic_permittivity": 3.07, "refractive_index_at_589_nm": 1.73, "refractive_index_at_589_nm_by_polarisation": {"at 28° from a": 1.51, "at 30° from c": 1.82, "along b": 1.86}, "birefringence_at_long_wavelengths": 0.189, "birefringence_at_589_nm": 0.35, "abbe_number": null, "onset_of_direct_absorption_at_1_per_μm_eV": 1.93, "onset_above_band_gap_eV": 0.06, "onset_of_direct_absorption_at_10_per_μm_eV": 2.67, "direct_absorption_at_589_nm_per_μm": 0.82, "efficiency_of_an_ideal_solar_cell_0.5_μm_thick_by_direct_absorption_percent": 13.2}, "structure": {"cell": {"a": 6.513, "b": 10.634, "c": 7.801, "beta": 92.74}, "sites": [["Cs", "2a", 0, 0, 0], ["Mg", "2b", 0, 0.668, 0.5], ["Mn", "2b", 0, 0.3226, 0.5], ["Cl", "4c", 0.1339, 0.4814, 0.6741], ["Cl", "4c", 0.1773, 0.1734, 0.6675], ["Cl", "4c", 0.1901, 0.8054, 0.6963]], "relaxed_in": "r²SCAN+U+rVV10 (U = 1.7 eV on Mn)", "starting_structure": "a calculated one from the Alexandria database"}, "ground_state": {"method": "r²SCAN+U+rVV10", "program": "dft", "energy_above_hull_meV_per_atom": 52, "magnetic_order": "ferromagnetic", "kind_of_order_is_decided_in_this_method": false}, "notes_on_the_results": {"notes": ["Every transition is moved up by 1.10 eV, which makes the least direct gap 1.92 eV, as in HSE06. The band gap in HSE06 is 1.87 eV, and without phonons nothing is absorbed between the two.", "The transition across r²SCAN+U+rVV10's least direct gap, at a point near k = (0, 0.56, 0.5), is weak: its Kane energy 2|p|²/m is 0.02 eV, as a mean over polarisations. The first transition at that point whose mean Kane energy is 1 eV or more lies 2.96 eV higher.", "The polarisations' onsets lie close together: their spread, from where one reaches 1 per μm to where all do, is 0.06 eV.", "Up to 9 eV, the mean ε₂, smoothed by 0.1 eV, has 6 peaks, of which the lowest in energy and the most prominent are 1.9 at 2.8 eV, 1.2 at 3.6 eV, 1.8 at 4.9 eV and 1.6 at 6.3 eV.", "Light of 589 nm lies above the direct gap, so the index there is the real part of a complex one, which we haven't tested and which can change fast with the wavelength. The mean index rises by 0.1773 from 656 to 486 nm, for an Abbe number of 4.2, which doesn't count, since the crystal absorbs at or near those wavelengths.", "Sunlight (AM1.5G) offers 17.8 mA/cm² above the band gap of 1.87 eV, of which a film 500 nm thick on a mirror, with no reflection at its front, absorbs 9.3 by direct transitions. With only the radiative loss of a perfect absorber with that gap, a film's efficiency would be 13.2%. That is as uncertain as the absorption near the edge.", "The shift exceeds the gap that it corrects, so the strength of the absorption near the edge is uncertain. Where that absorption is strong, the index is uncertain too, even at long wavelengths. In a magnet one shift for all transitions is crude, and those within an ion's own shell, which colour many such crystals, are missing.", "The remaining notes are on the crystal's structure and ground state.", "The magnetic order is undecided, since the lowest states are too close to rank with confidence."]}, "run_times": {"this_property": ["HSE06 single point with band energies (9 atoms, 30 k-points, bands at 6 k-points, spin-polarised): 34 s on 16 vCPUs (Intel Xeon).", "r²SCAN+U+rVV10 single point with independent-particle optics (9 atoms, 144 k-points, 36-point k-mesh for the optics, 93 bands, k·p interpolation between the k-points, spin-polarised): 33 s on 16 vCPUs (Intel Xeon).", "r²SCAN+U+rVV10 single point with independent-particle optics (9 atoms, 144 k-points, 1 k-point for the optics, 20 empty bands, spin-polarised): 35 s on 16 vCPUs (Intel Xeon).", "Together these used 27 vCPU-minutes."]}}